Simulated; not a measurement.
{"formula": "CaF2", "space_group": "Pnma", "property": "point defect", "of": {"defect": "interstitial H"}, "method": {"name": "r²SCAN supercell at one k-point, searched from several starting structures in PBEsol, corrected for its size, and set against HSE06's band edges", "program": "VASP 6.6.1, with our DFT code for the band edges and the permittivity, and pydefect 0.10.1 for the correction", "known_error": "Hydrogen's levels were 0.07 eV from measured ones on average in eight semiconductors, though in wide gaps it came out deep where a shallow state is also seen; formation energies were 0.5 eV off for Schottky and Frenkel pairs, nearly all in halides, and a like calculation of neutral oxygen vacancies was 0.8 eV off."}, "notes": ["Charges from +1 to −1 were calculated, in a supercell of 72 atoms whose images lie 9.8 Å apart. There, at one mean-value k-point, away from Γ, VASP relaxed 13 defect structures with PBEsol, and then, with r²SCAN, the best at each charge that the defect held. A relaxation stops, often at its first step in the second functional, once it is predicted to gain under 4 meV more in the first or 8 meV in the second, and that gain is counted. One that runs out of steps may have up to 50 meV left. The size correction (after Kumagai and Oba) uses a static permittivity of 10.0 to 11.6 by axis.", "Only its likeliest places were calculated, so a lower one may have been missed. Only the nearest neighbours are listed, so longer bonds may be left out. HSE06 often makes so wide a gap too narrow, by a few tenths of an eV or, in the widest, by over 2 eV, so levels may lie further from one edge or both than is given, and one just inside the true gap may be missed. The edges' error also passes into the formation energies of charged states, and of those with a shallow or localised carrier.", "The remaining notes are on the crystal's structure and ground state.", "A real form can lie above another if it is made at high pressure or temperature. DFT can also misrank two forms, as r²SCAN puts rutile above anatase, and hcp Co above bcc.", "The gap of a halide in r²SCAN is typically 25 to 35% too narrow, by our tests."], "values": {"host_band_gap_eV": 10.02, "stable_charges": [1, -1], "transition_levels": [{"charges": "+1/-1", "above_valence_band_eV": 6.36, "below_conduction_band_eV": 3.66}], "formation_energy_with_fermi_level_at_valence_band_top_eV": {"+1": -3.04, "0": 4.03, "-1": 9.69}, "formation_energy_with_fermi_level_in_mid_gap_eV": 1.97, "growth_for_these_energies": {"favours_the_defect": "most", "chemical_potentials_from_elements_at_0_K_eV": {"H": -0.71}, "in_equilibrium_with": ["H₂ gas at 1000 K and 1 bar"]}}, "structure": {"cell": {"a": 5.927, "b": 3.563, "c": 6.972}, "sites": [["Ca", "4c", 0.2492, 0.25, 0.111], ["F", "4c", 0.3573, 0.25, 0.426], ["F", "4c", 0.479, 0.25, 0.8355]], "relaxed_in": "r²SCAN", "starting_structure": "a calculated one from the Materials Project"}, "ground_state": {"method": "r²SCAN", "program": "our DFT code", "energy_above_hull_meV_per_atom": 35, "magnetic_order": "none"}, "notes_on_the_results": {"notes": ["Aligned by the mean electrostatic potential, HSE06's valence-band top lies 1.04 eV below r²SCAN's, and its conduction-band bottom 0.25 eV above r²SCAN's, whose gap is 8.73 eV with the supercell's settings. Unless it is said below, a deep level stays put while those edges move, so its depth changes by that edge's shift.", "The level (+1/−1) takes more than one electron at once (negative U), and there the charge 0 lies 0.70 eV higher.", "At a charge of +1, it has 2 F at 1.07 to 1.23 Å. At a charge of −1, it has 4 Ca at 2.02 to 2.30 Å and 4 F at 2.09 to 2.32 Å.", "H₂ is taken as no richer than at 1000 K and 1 bar, and all else is at 0 K. Steam and hydrogen's other gaseous compounds are counted only as solids at 0 K, so in a crystal that hydrogen reduces easily the true formation energy is higher. With the Fermi level less than 3.04 eV above the valence-band top, or less than 0.33 eV below the conduction-band bottom, its energy is below zero, so it would form until it had pushed the Fermi level back.", "The remaining notes are on the crystal's structure and ground state.", "The crystal lies 35 meV per atom above another structure of this formula, a measured one (COD 2300449) in space group Fm-3m."]}, "run_times": {"this_property": ["Our DFT code, r²SCAN single point (12 atoms, 60 k-points): 6 s on 4 vCPUs (AMD EPYC).", "Our DFT code, HSE06 single point (12 atoms, 32 k-points): 14 s on 16 vCPUs (AMD EPYC).", "Our DFT code, r²SCAN single point with band energies (12 atoms, 160 k-points, bands at 4 k-points): 9 s on 4 vCPUs (AMD EPYC).", "Our DFT code, r²SCAN DFPT Γ-point phonons, permittivity and Born charges with their ground state (12 atoms, 60 k-points, further k-points of its own for the field's response): 15 s on 16 vCPUs (AMD EPYC).", "pydefect, finite-size charge corrections, 13 runs: 2 to 3 s each on 4 vCPUs, summing to 29 s.", "Its runs, timed or not, include those on the perfect crystal, and any on an element, but not those behind its hull of competing phases."]}}